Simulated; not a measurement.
{"formula": "BiIrS", "space_group": "P2_1/c", "property": "relaxed structure and formation energy", "method": {"name": "r²SCAN", "program": "dft", "known_error": "On compounds other than oxides and halides in our tests, it missed measured formation enthalpies by 0.06 eV per atom and volumes by 1.6% on average. Its competing phases and elements may have used any of our builds. Put on one zero, their energies agreed within 0.13 meV per atom in nine of ten, but about one magnetic run in fifty ended in another state."}, "notes": ["A learned potential took the relaxation's first steps, and DFT finished it. No distortion of lower symmetry was looked for, except any that an order of spins or orbitals brings, so the crystal may be unstable against one.", "The values with spin–orbit coupling rest on a further run, with no atom moved. All the others leave it out. In our tests on four compounds of Pb, formation energies lay 0.12 eV per atom below measured enthalpies on average without the coupling, and 0.03 below with it.", "The hull is built from a list of measured and predicted phases of these elements, in the same method. Most of those were relaxed by a learned potential and then loosely by DFT, which in a few left the potential's cell as it was.", "In our tests the cohesive energies of 22 transition metals missed by 0.4 eV per atom on average, and a compound carries its elements' errors in proportion.", "Without spin–orbit coupling, which lowers free atoms of Tl, Pb, Bi and Po, the cohesive energy is too high.", "The formation energy is relative to rhombohedral Bi, fcc Ir and orthorhombic S₈.", "Without spin–orbit coupling, the gap in r²SCAN of a compound of Pb, Bi or Po can be far wider than the real one, as it is in PbTe and Bi₂Te₃."], "caution": "Some of these results are doubtful; see the notes after them.", "structure": {"cell": {"a": 6.408, "b": 6.178, "c": 6.413, "beta": 104.47}, "sites": [["Bi", "4e", 0.1495, 0.1287, 0.3547], ["Ir", "4e", 0.2779, 0.5219, 0.2612], ["S", "4e", 0.3626, 0.6242, 0.6418]], "relaxed_in": "r²SCAN", "before_relaxation": {"source": "a calculated one from the Alexandria database", "space_group": "P2_1/c", "cell": {"a": 6.461, "b": 6.21, "c": 6.458, "beta": 104.47}, "sites": [["Bi", "4e", 0.1491, 0.1286, 0.3544], ["Ir", "4e", 0.2794, 0.5234, 0.2616], ["S", "4e", 0.3637, 0.6249, 0.6405]]}}, "values": {"formation_energy_eV_per_atom": -0.313, "energy_above_hull_meV_per_atom": 31, "cohesive_energy_eV_per_atom": 4.43, "band_gap_eV": 0.15, "gap_is_direct": false, "least_direct_gap_eV": 0.65, "density_g_per_cm3": 11.71, "volume_Å3_per_atom": 20.49, "magnetic_order": "none", "formation_energy_with_spin_orbit_eV_per_atom": -0.274, "band_gap_with_spin_orbit_eV": 0.16, "least_direct_gap_with_spin_orbit_eV": 0.44, "dimensions_of_bonding": 3, "is_polar": false, "nearest_neighbours_Å": {"Ir–S": 2.41, "Bi–S": 2.66}, "neighbours": {"Bi": "1 S at 2.66 Å, 3 Ir (1 at 2.68, 1 at 2.70 and 1 at 2.73 Å) and 1 Bi at 3.38 Å", "Ir": "3 S (1 at 2.41, 1 at 2.42 and 1 at 2.45 Å) and 3 Bi (1 at 2.68, 1 at 2.70 and 1 at 2.73 Å)", "S": "3 Ir (1 at 2.41, 1 at 2.42 and 1 at 2.45 Å) and 1 Bi at 2.66 Å [SIr₃Bi tetrahedron, angles 97 to 122°]"}, "shortest_distances_of_other_pairs_Å": {"Ir–Ir": 3.63}, "lowest_mixture_of_other_formulas": [{"formula": "BiIr4S8", "space_group": "C2/m", "share_of_atoms": 0.542, "formation_energy_eV_per_atom": -0.532, "structure_is_by_analogy": true}, {"formula": "IrBi2", "space_group": "P2_1/c", "share_of_atoms": 0.438, "formation_energy_eV_per_atom": -0.058, "structure_is_from": "the Materials Project"}, {"formula": "Ir", "share_of_atoms": 0.021}], "energy_above_that_mixture_meV_per_atom": 1}, "measured": ["Measured on IrBiS (pyrite type, P213): density 12.41 g/cm³ (298 K, ordered, X-ray density)."], "notes_on_the_results": {"notes": ["With a gap as narrow as this crystal's, r²SCAN can put the wrong valley lowest, as it does in Ge.", "Through its 3 S, Ir shares an edge with 1 Ir, and corners with 4 Ir (Ir–S–Ir 122°). That count leaves out Bi.", "The crystal lies 31 meV per atom above another structure of this formula, one from the Materials Project in space group P2_13. That structure has a formation energy of −0.344 eV per atom and 19.7 Å³ per atom, and is listed with 12 atoms in its primitive cell. On its own mesh of k-points, that structure's gap is 1.0 eV in r²SCAN. The Materials Project or the COD lists a sample in that space group.", "No moments survive from a start with parallel spins.", "The band gap is indirect, from a point near k = (0.33, 0.01, −0.36) to the zone-boundary point k = (0.5, 0.5, −0.5). The least direct gap lies at the zone-boundary point k = (0.5, 0.5, −0.5). Here k is in the reciprocal axes of the conventional cell.", "Spin–orbit coupling changes the gap by at most a third, and on average narrows the direct gaps by under a third of the least one, so the bands are taken not to be inverted by it."]}, "run_times": {"relaxation_and_ground_state": ["The learned potential PET-MAD, first guess at the structure, which DFT may not use (12 atoms): 19 s on 4 vCPUs (AMD EPYC).", "r²SCAN single point, 6 runs (12 atoms): from 8 s (48 k-points, light settings) to 33 s (192 k-points) on 4 vCPUs (Intel Xeon), summing to 98 s.", "r²SCAN relaxation (12 atoms, 90 k-points, 6 steps): 12 s on 16 vCPUs (Intel Xeon).", "r²SCAN single point with band energies (12 atoms, 96 k-points, bands at 180 k-points): 15 s on 16 vCPUs (Intel Xeon).", "r²SCAN single point with band energies, 2 runs (12 atoms, 96 k-points): 21 s (bands at 35 k-points) and 39 s (bands at 15 k-points) on 4 vCPUs (Intel Xeon).", "r²SCAN+SOC single point with band energies, 2 runs (12 atoms, 48 k-points): 7 s (with a search for the band edges over many further k-points) and 20 s (bands at 15 k-points) on 16 vCPUs.", "Together these used 26 vCPU-minutes."]}}